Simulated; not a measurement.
{"formula": "LaAl3", "space_group": "P6_3/mmc", "property": "relaxed structure and formation energy", "method": {"name": "r²SCAN", "program": "dft", "known_error": "On alloys and other crystals with few anions or none in our tests, it missed measured formation enthalpies by 0.05 eV per atom and volumes by 1.5% on average. Its competing phases and elements may have used any of our builds. Put on one zero, their energies agreed within 0.13 meV per atom in nine of ten, but about one magnetic run in fifty ended in another state."}, "notes": ["A learned potential took the relaxation's first steps, and DFT finished it. No distortion of lower symmetry was looked for, except any that an order of spins or orbitals brings, so the crystal may be unstable against one.", "The hull is built from a list of measured and predicted phases of these elements, in the same method. Most of those were relaxed by a learned potential and then loosely by DFT, which in a few left the potential's cell as it was.", "The states at the Fermi level are averaged over about 0.1 eV.", "A label such as La1 counts that element's sites, in the structure's order.", "A crystal with this formula and space group has been made, but this one began from another, predicted structure, and needn't have the same arrangement of atoms.", "The formation energy is relative to double hcp La and fcc Al."], "values": {"formation_energy_eV_per_atom": -0.429, "energy_above_hull_meV_per_atom": 52, "cohesive_energy_eV_per_atom": 4.11, "band_gap_eV": 0.0, "states_at_fermi_level_per_eV_per_atom": 0.47, "unenhanced_sommerfeld_coefficient_mJ_per_K2_per_mol_of_atoms": 1.11, "density_g_per_cm3": 4.32, "volume_Å3_per_atom": 21.1, "magnetic_order": "none", "dimensions_of_bonding": 3, "is_polar": false, "nearest_neighbours_Å": {"Al–Al": 2.73, "La–Al": 3.28}, "neighbours": {"La1": "18 Al (6 at 3.28 and 12 at 3.59 Å) and 2 La at 3.83 Å", "La2": "12 Al (6 at 3.28, 3 at 3.35 and 3 at 3.43 Å) and 4 La (3 at 3.57 and 1 at 3.83 Å)", "Al1": "6 Al at 2.86 Å and 6 La at 3.35 Å [icosahedron]", "Al2": "9 Al (6 at 2.75 and 3 at 3.28 Å) and 3 La at 3.28 Å", "Al3": "9 Al (6 at 2.73 and 3 at 3.28 Å) and 3 La at 3.28 Å", "Al4": "7 Al at 2.73 to 2.87 Å and 5 La (2 at 3.28, 1 at 3.43 and 2 at 3.59 Å) [icosahedron]"}, "lowest_mixture_of_other_formulas": [{"formula": "La3Al11", "space_group": "Immm", "share_of_atoms": 0.7, "formation_energy_eV_per_atom": -0.414, "structure_is_from": "the Materials Project"}, {"formula": "LaAl2", "space_group": "Fd-3m", "share_of_atoms": 0.3, "formation_energy_eV_per_atom": -0.541, "structure_is_from": "the Materials Project"}], "energy_above_that_mixture_meV_per_atom": 24}, "structure": {"cell": {"a": 5.684, "c": 18.103}, "sites": [["La", "2c", "1/3", "2/3", 0.25], ["La", "4f", "1/3", "2/3", 0.0385], ["Al", "2a", 0, 0, 0], ["Al", "2b", 0, 0, 0.25], ["Al", "2d", "1/3", "2/3", 0.75], ["Al", "12k", 0.1683, 0.3366, 0.6285]], "relaxed_in": "r²SCAN", "before_relaxation": {"source": "a calculated one from the Alexandria database", "space_group": "P6_3/mmc", "cell": {"a": 5.694, "c": 18.202}, "sites": [["La", "2c", "1/3", "2/3", 0.25], ["La", "4f", "1/3", "2/3", 0.0394], ["Al", "2a", 0, 0, 0], ["Al", "2b", 0, 0, 0.25], ["Al", "2d", "1/3", "2/3", 0.75], ["Al", "12k", 0.1689, 0.3378, 0.628]]}}, "notes_on_the_results": {"notes": ["The crystal lies 52 meV per atom above another structure of this formula, one from the Materials Project in space group P6_3/mmc too but with its atoms arranged differently. That structure has a formation energy of −0.481 eV per atom and 22.4 Å³ per atom, and is listed with 8 atoms in its primitive cell. On its own mesh of k-points, that structure's gap is zero in r²SCAN.", "No lower state came from starting with parallel or opposed spins."]}, "run_times": {"relaxation_and_ground_state": ["The learned potential PET-MAD, first guess at the structure, which DFT may not use (24 atoms): 12 s on 4 vCPUs (AMD EPYC).", "r²SCAN single point, 2 runs (24 atoms): 14 s (72 k-points, light settings) and 42 s (32 k-points, spin-polarised) on 4 vCPUs (Intel Xeon).", "r²SCAN single point, 8 runs: from 7 s (24 atoms, 72 k-points, spin-polarised, light settings) to 23 s (48 atoms, 36 k-points, spin-polarised, light settings) on 16 vCPUs, summing to 1.7 min.", "r²SCAN relaxation (24 atoms, 98 k-points, 5 steps): 9 s on 16 vCPUs (Intel Xeon).", "r²SCAN single point with band energies (24 atoms, 147 k-points, bands at 57 k-points): 19 s on 16 vCPUs (Intel Xeon).", "Together these used 40 vCPU-minutes."]}}